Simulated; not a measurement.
{"formula": "ZnMoO4", "space_group": "P2/c", "property": "Bader charges", "method": {"name": "r²SCAN, with Bader's analysis of the density", "program": "our DFT code", "known_error": "In our tests on over 100 crystals, our DFT code's and VASP's mean charges of an element differed by 0.01 e in the median, and by about 0.3 e at most, in perchlorates, where our DFT code's match a calculation with all the electrons."}, "notes": ["Sites are numbered by element in the order of the structure's list, and are given only where an element's atoms differ by 0.05 e or more.", "A Bader charge is not an oxidation state: in a salt it's usually smaller, and in an alloy it also counts how the atoms share the space.", "Our own script averages the atoms' charges, and gives any maximum of the density on a bond between two like atoms of a non-metal or metalloid to those atoms.", "The remaining notes are on the crystal's structure and ground state.", "The gap in r²SCAN is typically 20 to 30% too narrow, by our tests."], "structure": {"cell": {"a": 4.677, "b": 5.742, "c": 4.869, "beta": 90.13}, "sites": [["Zn", "2e", 0, 0.1873, 0.25], ["Mo", "2f", 0.5, 0.6898, 0.25], ["O", "4g", 0.2444, 0.1232, 0.5942], ["O", "4g", 0.2825, 0.3946, 0.0598]], "relaxed_in": "r²SCAN", "starting_structure": "a calculated one from the Materials Project"}, "values": {"mean_charges_e": {"Zn": 1.46, "Mo": 2.85, "O": -1.08}, "charges_of_unlike_sites_e": {"O1": -1.03, "O2": -1.12}, "mean_basin_volumes_Å3": {"Zn": 8.7, "Mo": 8.7, "O": 12.0}}, "ground_state": {"method": "r²SCAN", "program": "our DFT code", "energy_above_hull_meV_per_atom": 0, "magnetic_order": "none"}, "run_times": {"this_property": ["Our DFT code, r²SCAN single point with Bader charges (12 atoms, 300 k-points): 17 s on 4 vCPUs (AMD EPYC)."]}}